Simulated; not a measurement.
{"formula": "Rh2Al9", "space_group": "P2_1/c", "property": "phonon spectrum", "method": {"name": "harmonic phonons by finite displacements in r²SCAN", "program": "The DFT code for the forces and phonopy 4.13 for the interpolation, with our own scripts for the force constants and sums", "known_error": "In our tests on crystals that r²SCAN makes metals without moments, the entropy at 298 K was typically 2% from the measured one and at worst 13% too low (13 crystals), the highest optical frequency at Γ, without any longitudinal shift, typically 4% and at worst 14% (14), and the zone's boundary wasn't tested."}, "notes": ["The force constants are from frozen waves at 8 distinct wavevectors, on a superlattice that is at least 12 Å across.", "The electrons are smeared by 0.15 eV, which weakens any anomaly that comes from the Fermi surface.", "The sums over the modes are given whether or not the crystal survives to each temperature, and leave out anharmonicity, thermal expansion and the electrons' part.", "The k-points can move a metal's low modes far: in our tests a denser mesh raised one by half in one metal, and made a large imaginary one real in another.", "An instability that the Fermi surface causes between the calculated wavevectors could be missed, as could a weak one to a uniform strain.", "The Debye temperature is that of a Debye spectrum with the same mean frequency, and can lie far from the usual one, which rests on the sound waves.", "The dispersion's lines are in the reciprocal axes of the conventional cell, and run from Γ up to the wave that doubles the primitive cell. A point with * is interpolated, which is least sure for the lowest branches, and can make a real mode imaginary.", "Wavevectors q are in the reciprocal axes of the conventional cell."], "values": {"has_imaginary_modes": false, "highest_frequency_cm-1": 448, "optical_frequencies_at_gamma_cm-1": [55, 94, 107, 109, 126, 126, 130, 137, 139, 142, 147, 148, 153, 164, 167, 167, 171, 177, 185, 186, 187, 191, 193, 198, 201, 210, 214, 216, 221, 221, 222, 224, 230, 230, 236, 245, 250, 263, 269, 270, 273, 275, 279, 286, 292, 300, 300, 307, 308, 317, 322, 325, 336, 342, 353, 358, 365, 374, 374, 376, 401, 424, 447], "frequencies_at_zone_boundary_cm-1": {"q = (1/2, 0, 0)": [60, 88, 94, 98, 103, 113, 128, 130, 134, 135, 136, 145, 149, 154, 156, 157, 158, 167, 167, 175, 176, 177, 178, 183, 190, 198, 200, 200, 201, 204, 213, 217, 217, 221, 223, 227, 227, 242, 242, 245, 250, 271, 273, 279, 280, 283, 288, 290, 296, 302, 308, 311, 314, 323, 323, 328, 344, 352, 361, 367, 374, 378, 387, 388, 419, 445], "q = (0, 0, 1/2)": [63, 63, 77, 77, 88, 88, 118, 118, 129, 129, 138, 138, 140, 140, 157, 157, 164, 164, 166, 166, 183, 183, 183, 183, 196, 196, 201, 201, 210, 210, 219, 219, 220, 220, 227, 227, 237, 237, 250, 250, 260, 260, 265, 265, 278, 278, 289, 289, 296, 296, 311, 311, 323, 323, 337, 337, 341, 341, 356, 356, 374, 374, 391, 391, 440, 440], "q = (0, 1/2, 1/2)": [75, 75, 99, 99, 108, 108, 111, 111, 134, 134, 136, 136, 147, 147, 155, 155, 165, 165, 174, 174, 174, 174, 189, 189, 190, 190, 196, 196, 213, 213, 213, 213, 224, 224, 230, 230, 235, 235, 244, 244, 263, 263, 264, 264, 281, 281, 290, 290, 300, 300, 303, 303, 325, 325, 334, 334, 354, 354, 354, 354, 369, 369, 379, 379, 444, 444], "q = (1/2, 1/2, 1/2)": [76, 76, 116, 116, 121, 121, 128, 128, 132, 132, 139, 139, 140, 140, 149, 149, 157, 157, 178, 178, 180, 180, 187, 187, 195, 195, 200, 200, 202, 202, 208, 208, 212, 212, 237, 237, 241, 241, 248, 248, 257, 257, 273, 273, 278, 278, 295, 295, 303, 303, 305, 305, 329, 329, 333, 333, 346, 346, 346, 346, 377, 377, 386, 386, 434, 434], "q = (1/2, 1/2, 0)": [81, 81, 106, 106, 119, 119, 124, 124, 138, 138, 140, 140, 151, 151, 159, 159, 165, 165, 170, 170, 175, 175, 185, 185, 189, 189, 202, 202, 204, 204, 209, 209, 215, 215, 228, 228, 239, 239, 251, 251, 267, 267, 274, 274, 280, 280, 292, 292, 301, 301, 312, 312, 320, 320, 330, 330, 339, 339, 361, 361, 374, 374, 385, 385, 434, 434], "q = (0, 1/2, 0)": [81, 81, 88, 88, 97, 97, 113, 113, 137, 137, 139, 139, 153, 153, 160, 160, 161, 161, 172, 172, 174, 174, 179, 179, 196, 196, 197, 197, 206, 206, 208, 208, 220, 220, 235, 235, 242, 242, 252, 252, 267, 267, 273, 273, 279, 279, 291, 291, 299, 299, 309, 309, 322, 322, 325, 325, 345, 345, 366, 366, 371, 371, 381, 381, 442, 442], "q = (1/2, 0, 1/2)": [85, 85, 103, 103, 111, 111, 122, 122, 127, 127, 139, 139, 148, 148, 158, 158, 169, 169, 171, 171, 173, 173, 184, 184, 192, 192, 201, 201, 208, 208, 210, 210, 219, 219, 222, 222, 236, 236, 243, 243, 257, 257, 262, 262, 284, 284, 296, 296, 301, 301, 310, 310, 317, 317, 330, 330, 350, 350, 362, 362, 371, 371, 391, 391, 433, 433]}, "dispersion_cm-1": {"(ζ, 0, 0)": {"ζ = 0": [0, 0, 0, 55, 94, 107, 109, 126, 126, 131, 137, 139, 142, 147, 148, 153, 165, 167, 167, 171, 177, 185, 186, 187, 191, 193, 198, 201, 210, 214, 216, 221, 221, 222, 224, 230, 231, 236, 245, 249, 263, 269, 270, 273, 275, 279, 286, 292, 300, 300, 307, 308, 317, 322, 325, 336, 342, 353, 358, 365, 374, 374, 376, 401, 424, 447], "ζ = 1/4*": [49, 52, 59, 92, 102, 115, 120, 128, 130, 132, 138, 138, 139, 143, 146, 155, 165, 169, 171, 174, 177, 179, 182, 182, 190, 194, 201, 201, 207, 213, 214, 217, 220, 224, 224, 225, 232, 236, 245, 247, 258, 269, 272, 272, 279, 283, 288, 291, 299, 302, 306, 308, 316, 322, 325, 332, 343, 354, 357, 370, 374, 375, 376, 397, 422, 446], "ζ = 1/2": [60, 88, 94, 98, 103, 113, 128, 130, 134, 135, 136, 145, 149, 154, 156, 157, 158, 167, 167, 175, 176, 177, 178, 183, 190, 198, 200, 200, 201, 204, 213, 217, 217, 221, 223, 227, 227, 242, 242, 245, 250, 271, 273, 279, 280, 283, 288, 290, 296, 302, 308, 311, 314, 323, 323, 328, 344, 352, 361, 367, 374, 378, 387, 388, 419, 445]}, "(0, ζ, 0)": {"ζ = 0": [0, 0, 0, 55, 94, 107, 109, 126, 126, 131, 137, 139, 142, 147, 148, 153, 165, 167, 167, 171, 177, 185, 186, 187, 191, 193, 198, 201, 210, 214, 216, 221, 221, 222, 224, 230, 231, 236, 245, 249, 263, 269, 270, 273, 275, 279, 286, 292, 300, 300, 307, 308, 317, 322, 325, 336, 342, 353, 358, 365, 374, 374, 376, 401, 424, 447], "ζ = 1/4*": [50, 54, 67, 86, 94, 104, 107, 120, 128, 133, 137, 140, 145, 149, 157, 157, 160, 162, 165, 170, 176, 182, 183, 189, 192, 193, 200, 203, 207, 208, 213, 216, 222, 222, 224, 234, 240, 243, 244, 250, 266, 267, 268, 274, 275, 281, 287, 294, 295, 302, 306, 309, 316, 322, 327, 334, 342, 350, 361, 368, 369, 373, 377, 394, 431, 447], "ζ = 1/2": [81, 81, 88, 88, 97, 97, 113, 113, 137, 137, 139, 139, 153, 153, 160, 160, 161, 161, 172, 172, 174, 174, 179, 179, 196, 196, 197, 197, 206, 206, 208, 208, 220, 220, 235, 235, 242, 242, 252, 252, 267, 267, 273, 273, 279, 279, 291, 291, 299, 299, 309, 309, 322, 322, 325, 325, 345, 345, 366, 366, 371, 371, 381, 381, 442, 442]}, "(0, 0, ζ)": {"ζ = 0": [0, 0, 0, 55, 94, 107, 109, 126, 126, 131, 137, 139, 142, 147, 148, 153, 165, 167, 167, 171, 177, 185, 186, 187, 191, 193, 198, 201, 210, 214, 216, 221, 221, 222, 224, 230, 231, 236, 245, 249, 263, 269, 270, 273, 275, 279, 286, 292, 300, 300, 307, 308, 317, 322, 325, 336, 342, 353, 358, 365, 374, 374, 376, 401, 424, 447], "ζ = 1/4*": [34, 42, 66, 67, 85, 101, 103, 124, 130, 134, 137, 139, 141, 144, 152, 155, 164, 166, 168, 170, 182, 182, 186, 187, 190, 195, 196, 202, 207, 213, 218, 219, 220, 221, 224, 230, 234, 236, 247, 253, 260, 261, 268, 269, 277, 280, 288, 292, 296, 297, 308, 315, 316, 321, 331, 336, 342, 350, 353, 363, 372, 374, 383, 398, 430, 446], "ζ = 1/2": [63, 63, 77, 77, 88, 88, 118, 118, 129, 129, 138, 138, 140, 140, 157, 157, 164, 164, 166, 166, 183, 183, 183, 183, 196, 196, 201, 201, 210, 210, 219, 219, 220, 220, 227, 227, 237, 237, 250, 250, 260, 260, 265, 265, 278, 278, 289, 289, 296, 296, 311, 311, 323, 323, 337, 337, 341, 341, 356, 356, 374, 374, 391, 391, 440, 440]}}, "density_of_states": {"bin_width_cm-1": 25, "percent_of_modes": [0, 0, 2, 4, 5, 10, 9, 10, 11, 8, 7, 8, 7, 6, 6, 4, 0, 3]}, "mean_frequency_cm-1": 232, "mean_frequency_by_element_cm-1": {"Rh": 181, "Al": 244}, "debye_temperature_of_the_mean_frequency_K": 446, "widest_gap_cm-1": 18, "branch_groups": [{"branches": 64, "range_cm-1": [0, 401], "kinetic_energy_percent": {"Al": 81, "Rh": 19}}, {"branches": 2, "range_cm-1": [419, 448], "kinetic_energy_percent": {"Al": 96}}], "zero_point_energy_meV_per_atom": 43.2, "vibrational_free_energy_meV_per_atom": {"50 K": 43, "100 K": 41, "200 K": 29, "298 K": 7, "600 K": -102, "1000 K": -304}, "vibrational_entropy_J_per_K_mol_atoms": {"50 K": 1.3, "100 K": 6.3, "200 K": 17.3, "298 K": 25.7, "600 K": 42.1, "1000 K": 54.6}, "isochoric_heat_capacity_J_per_K_mol_atoms": {"50 K": 3.6, "100 K": 11.5, "200 K": 19.6, "298 K": 22.2, "600 K": 24.2, "1000 K": 24.7}, "isochoric_specific_heat_at_298_K_J_per_g_K": 0.545, "mean_on_site_force_constant_N_per_m": {"Rh": 226, "Al": 108}, "rms_displacement_along_one_axis_at_298_K_Å": {"Rh": 0.06, "Al": 0.094}, "rms_displacement_along_one_axis_at_0_K_Å": {"Rh": 0.032, "Al": 0.056}, "rms_displacement_by_axis_at_298_K_Å": {"Rh": {"a": 0.06, "b": 0.059, "c": 0.061}, "Al": {"a": 0.095, "b": 0.09, "c": 0.096}}}, "structure": {"cell": {"a": 6.322, "b": 6.423, "c": 8.677, "beta": 95.14}, "sites": [["Rh", "4e", 0.2638, 0.1229, 0.8313], ["Al", "2a", 0, 0, 0], ["Al", "4e", 0.0966, 0.7121, 0.2264], ["Al", "4e", 0.2133, 0.1065, 0.5396], ["Al", "4e", 0.3883, 0.6956, 0.4965], ["Al", "4e", 0.4018, 0.0225, 0.2698]], "relaxed_in": "r²SCAN", "starting_structure": "a measured one from the Crystallography Open Database"}, "ground_state": {"method": "r²SCAN", "program": "dft", "energy_above_hull_meV_per_atom": 0, "magnetic_order": "none"}, "notes_on_the_results": {"notes": ["The zone's boundary is listed only where a wave doubles the cell. The softest mode there has 98% of its kinetic energy on Al. Al moves furthest."]}, "run_times": {"this_property": ["r²SCAN single point, 159 runs: from 10 s (22 atoms, 128 k-points) to 74 s (44 atoms, 4×4×4 k-mesh) on 16 vCPUs (AMD EPYC), summing to 2.0 h.", "phonopy, phonon spectrum and thermal properties from given force constants (22 atoms): 2 s on 4 vCPUs (Intel Xeon).", "phonopy, phonon density of states from given force constants (22 atoms): 1 s on 4 vCPUs (AMD EPYC).", "phonopy, phonon dispersion from given force constants (22 atoms): 1 s on 4 vCPUs (AMD EPYC).", "Together these used 32 vCPU-hours."]}}